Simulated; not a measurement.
{"formula": "CsTlRe2O8", "space_group": "P-3m1", "property": "electric field gradients and quadrupole couplings", "method": {"name": "r²SCAN+rVV10", "program": "dft", "known_error": "In our tests on 74 crystals, 83 quadrupole couplings of various elements lay typically 10% from the measured ones, and within 25% four times in five, though small ones can be far off."}, "notes": ["The gradients are for atoms at rest. Vzz is the tensor's principal value of largest size. A coupling is the size of eQVzz/h, for the isotope's tabulated quadrupole moment Q (Stone, IAEA, INDC(NDS)-0833, 2021). A site's number counts its element's sites in the structure's order. The gradients are calculated with harder PAW data than usual, which can change the gradients at elements other than Re by about a tenth.", "Spin–orbit coupling is left out, which can move the gradients at and beside Tl and Re. In our tests it moved some heavy elements' by next to nothing, and Bi's in Bi₂Se₃ by over half.", "The remaining notes are on the crystal's structure and ground state.", "The gap in r²SCAN+rVV10 is typically 20 to 30% too narrow, by our tests."], "values": {"sites": {"Cs": {"Vzz_1e21_V_per_m2": -12.1, "asymmetry": 0.0, "isotope": "133Cs", "quadrupole_coupling_size_MHz": 1.0, "highest_NQR_line_MHz": 0.215}, "Tl": {"Vzz_1e21_V_per_m2": -8.28, "asymmetry": 0.0}, "Re": {"Vzz_1e21_V_per_m2": 2.3, "asymmetry": 0.0, "Vzz_axis": "along c (towards a neighbouring O)", "isotope": "187Re", "quadrupole_coupling_size_MHz": 108, "highest_NQR_line_MHz": 32.4}, "O1": {"Vzz_1e21_V_per_m2": 2.0, "asymmetry": 0.0, "isotope": "17O", "quadrupole_coupling_size_MHz": 1.24, "highest_NQR_line_MHz": 0.372}, "O2": {"Vzz_1e21_V_per_m2": 2.75, "asymmetry": 0.2, "isotope": "17O", "quadrupole_coupling_size_MHz": 1.7, "highest_NQR_line_MHz": 0.507}}}, "structure": {"cell": {"a": 6.165, "c": 8.836}, "sites": [["Cs", "1a", 0, 0, 0], ["Tl", "1b", 0, 0, 0.5], ["Re", "2d", "1/3", "2/3", 0.2079], ["O", "2d", "1/3", "2/3", 0.0124], ["O", "6i", 0.1803, 0.8197, 0.2723]], "relaxed_in": "r²SCAN+rVV10", "starting_structure": "a calculated one from the Alexandria database"}, "ground_state": {"method": "r²SCAN+rVV10", "program": "dft", "energy_above_hull_meV_per_atom": 71, "magnetic_order": "none"}, "notes_on_the_results": {"notes": ["By Löwdin's projections, Re's d orbitals hold 4.61 electrons, and dxy + dx²−y² − (dxz + dyz)/2 − dz² is +0.01, with z along the axis of Vzz. These counts move charge from anions to cations, so they compare only between sites with like neighbours, and to about 0.03 electron. A positive imbalance makes Vzz more positive, but uneven p orbitals, which aren't counted, often outweigh it."]}, "run_times": {"this_property": ["r²SCAN+rVV10 single point with electric field gradients (12 atoms, 144 k-points, 800 eV cutoff): 72 s on 4 vCPUs (Intel Xeon).", "r²SCAN+rVV10 single point (12 atoms, 144 k-points): 25 s on 4 vCPUs (Intel Xeon).", "Together these used 6.5 vCPU-minutes."]}}